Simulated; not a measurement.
{"formula": "Ca0.492Sr0.508O", "space_group": "Fm-3m", "property": "random alloy", "of": {"alloy": "Ca1-xSrxO", "x": 0.508}, "method": {"name": "r²SCAN on a special quasirandom cell of 130 atoms, at 0 K and without the entropy of mixing; the gap is HSE06's without spin–orbit coupling, self-consistent on one k-point, plus what a dense mesh adds in the end members, and with degenerate band edges averaged", "program": "The DFT code, and icet 4.0 for the arrangement", "known_error": "In our tests on four oxides of alkali or alkaline-earth metals to which it gave over 4 eV, HSE06 was 1.0 to 1.7 eV narrower than the measured band gap; in 15 alloys, mostly of tetrahedral semiconductors, its bowing was 0.2 eV off on average."}, "notes": ["The gap with spin–orbit coupling is HSE06's, less the 0.02 eV that the coupling takes from the end members' gaps in r²SCAN, in proportion.", "The distances are means over each shared site's 6 nearest atoms.", "The formation energy is relative to fcc Ca, fcc Sr (ferromagnetic in r²SCAN, unlike the real metal; the moments lower that metal by about 8 meV per Sr atom) and O₂ molecules.", "In hindsight, the tests on four oxides probably overstate HSE06's error by about a fifth, since for Li₂O and CaO they set its indirect gap against a measured one that is probably direct. With its direct gaps for those two, HSE06 is about 0.8 to 1.35 eV too narrow."], "structure": {"cell": {"a": 4.988}, "sites": [[{"Ca": 0.492, "Sr": 0.508}, "4a", 0, 0, 0], ["O", "4b", 0.5, 0.5, 0.5]], "relaxed_in": "r²SCAN", "starting_structure": "one between the relaxed CaO and SrO, both begun in the structure of CaO, which is a measured one from the Crystallography Open Database"}, "values": {"band_gap_eV": 4.99, "band_gap_with_spin_orbit_eV": 4.97, "gap_type": "indirect", "valence_top_at": "Γ", "conduction_bottom_at": "X", "least_direct_gap_eV": 5.2, "bowing_at_this_x_eV": 0.22, "end_members_gaps_in_this_structure_eV": {"CaO": 5.31, "SrO": 4.79}, "mixing_energy_meV_per_atom": 32.2, "interaction_parameter_eV_per_shared_site": 0.257, "formation_energy_eV_per_atom": -3.063, "density_g_per_cm3": 4.29, "volume_Å3_per_atom": 15.51, "volume_above_vegards_law_percent": 0.5, "mean_nearest_neighbour_distances_Å": {"Ca–O": 2.45, "Sr–O": 2.53}}, "ground_state": {"method": "r²SCAN", "program": "dft", "energy_above_hull_meV_per_atom": 32}, "notes_on_the_results": {"notes": ["The structure is the supercell's average, in CaO's symmetry, and the atoms lie up to 0.15 Å from its sites. A learned potential took the relaxation's first steps, and DFT finished it."]}, "run_times": {"this_property": ["r²SCAN single point, 3 runs (2 atoms): from 3 s (7×7×7 k-mesh, spin-polarised) to 5 s (520 k-points) on 4 vCPUs, summing to 12 s.", "r²SCAN relaxation (2 atoms, 7×7×7 k-mesh, 4 steps): 5 s on 4 vCPUs (Intel Xeon).", "r²SCAN single point with band energies, 3 runs (2 atoms): from 2 s (7×7×7 k-mesh, bands at 73 k-points) to 4 s (65 k-points, bands at 2 k-points) on 4 vCPUs, summing to 10 s.", "The learned potential PET-MAD, first guess at the structure, which DFT may not use (2 atoms): 10 s on 4 vCPUs (AMD EPYC).", "r²SCAN single point, 3 runs (2 atoms): from 4 s (7×7×7 k-mesh, spin-polarised) to 5 s (520 k-points) on 4 vCPUs (AMD EPYC), summing to 13 s.", "r²SCAN relaxation (2 atoms, 7×7×7 k-mesh, 5 steps): 5 s on 4 vCPUs (AMD EPYC).", "r²SCAN relaxation (130 atoms, 2×2×2 k-mesh, 4 steps): 1.7 min on 16 vCPUs (AMD EPYC).", "r²SCAN single point with band energies, 4 runs (2 atoms): from 3 s (7×7×7 k-mesh, bands at 12 k-points) to 5 s (7×7×7 k-mesh, bands at 68 k-points) on 4 vCPUs (AMD EPYC), summing to 15 s.", "r²SCAN single point with band energies (130 atoms, 1 k-point, bands at 4 k-points): 35 s on 16 vCPUs (AMD EPYC).", "The learned potential PET-MAD, relaxations of the shaken end members, with the choice of their supercell (130 atoms): 39 s on 4 vCPUs (AMD EPYC).", "HSE06 single point with band energies, 2 runs (2 atoms, bands at 2 k-points): 5 s (6×6×6 k-mesh) and 6 s (65 k-points) on 16 vCPUs (AMD EPYC).", "HSE06 single point with band energies, 2 runs (2 atoms, bands at 2 k-points): 5 s (5×5×5 k-mesh) and 5 s (65 k-points) on 16 vCPUs (AMD EPYC).", "icet and the learned potential PET-MAD, search for a special quasirandom structure, and its relaxation to start DFT from (130 atoms): 31 s on 4 vCPUs (Intel Xeon).", "r²SCAN+SOC single point with band energies (2 atoms, 65 k-points, bands at 2 k-points): 4 s on 4 vCPUs (AMD EPYC).", "r²SCAN+SOC single point with band energies (2 atoms, 65 k-points, bands at 2 k-points): 5 s on 4 vCPUs (AMD EPYC).", "HSE06 single point with unfolded bands (130 atoms, 1 k-point, bands at 2 k-points): 37 min on 16 vCPUs (AMD EPYC).", "Together these used 11 vCPU-hours.", "Its runs, timed or not, include those on its pure end members."]}}